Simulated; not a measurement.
{"formula": "Sn2P2O7", "space_group": "P2_1/c", "property": "infrared spectrum", "method": {"name": "r²SCAN, from the harmonic vibrations at Γ and the Born charges", "program": "dft", "known_error": "In our tests of r²SCAN on 200 measured infrared and Raman lines of 41 crystals, half of the frequencies were within 1.6% and nine in ten within 7%, soft ones worst, but no intensity was compared with a measurement."}, "notes": ["By symmetry, the optical modes are 15Ag + 15Bg, seen in Raman spectra alone; and 17Au + 16Bu, seen in infrared spectra alone.", "Only a few kinds of bond are examined in naming a mode's motion, so it may also stretch others.", "The lines are at their harmonic, transverse frequencies, and a negative one is imaginary. Stability away from Γ wasn't calculated. Intensities are areas, averaged over directions and for a mole of the formula as it's written. A relative one has the largest as 100, and is null where symmetry forbids the line. Brackets give the direction of the field that is absorbed. Only the main shares of the kinetic energy are given.", "The values leave out spin–orbit coupling.", "The remaining notes are on the crystal's structure and ground state.", "The gap in r²SCAN is typically 20 to 30% too narrow, by our tests."], "caution": "Some of these results are doubtful; see the notes after them.", "values": {"infrared_active_lines": 33, "strongest_line_cm-1": null, "as_calculated_for_the_unstable_structure": {"strongest_line_cm-1": 1086, "its_intensity_km_per_mol": 2329, "total_intensity_km_per_mol": 11146, "highest_polar_longitudinal_frequency_cm-1": 1206, "lines": [{"frequency_cm-1": -88, "symmetry": "Bu (⊥ b)", "relative_intensity": 0, "raman_active": false, "kinetic_energy": "O 98%", "motion": "bends P₂O₇ groups"}, {"frequency_cm-1": -70, "symmetry": "Au (∥ b)", "relative_intensity": 0, "raman_active": false, "kinetic_energy": "O 78%, Sn 20%", "motion": "bends P₂O₇ groups"}, {"frequency_cm-1": -10, "symmetry": "Au (∥ b)", "relative_intensity": 0, "raman_active": false, "kinetic_energy": "O 82%, Sn 18%", "motion": "bends P₂O₇ groups"}, {"frequency_cm-1": 24, "symmetry": "Bu (⊥ b)", "relative_intensity": 1, "raman_active": false, "kinetic_energy": "O 78%, Sn 16%", "motion": "bends P₂O₇ groups"}, {"frequency_cm-1": 50, "symmetry": "Au (∥ b)", "relative_intensity": 0, "raman_active": false, "kinetic_energy": "Sn 43%, O 39%, P 17%"}, {"frequency_cm-1": 67, "symmetry": "Ag", "relative_intensity": null, "raman_active": true, "kinetic_energy": "Sn 76%, O 18%"}, {"frequency_cm-1": 77, "symmetry": "Ag", "relative_intensity": null, "raman_active": true, "kinetic_energy": "Sn 80%"}, {"frequency_cm-1": 87, "symmetry": "Bg", "relative_intensity": null, "raman_active": true, "kinetic_energy": "Sn 71%, O 25%"}, {"frequency_cm-1": 93, "symmetry": "Bg", "relative_intensity": null, "raman_active": true, "kinetic_energy": "Sn 80%, O 17%"}, {"frequency_cm-1": 97, "symmetry": "Au (∥ b)", "relative_intensity": 1, "raman_active": false, "kinetic_energy": "O 53%, Sn 29%, P 18%"}, {"frequency_cm-1": 112, "symmetry": "Ag", "relative_intensity": null, "raman_active": true, "kinetic_energy": "Sn 52%, O 45%"}, {"frequency_cm-1": 113, "symmetry": "Bg", "relative_intensity": null, "raman_active": true, "kinetic_energy": "Sn 57%, O 39%"}, {"frequency_cm-1": 121, "symmetry": "Bu (⊥ b)", "relative_intensity": 0, "raman_active": false, "kinetic_energy": "O 82%, P 16%"}, {"frequency_cm-1": 125, "symmetry": "Bu (⊥ b)", "relative_intensity": 0, "raman_active": false, "kinetic_energy": "Sn 91%"}, {"frequency_cm-1": 128, "symmetry": "Au (∥ b)", "relative_intensity": 0, "raman_active": false, "kinetic_energy": "O 84%"}, {"frequency_cm-1": 139, "symmetry": "Bu (⊥ b)", "relative_intensity": 1, "raman_active": false, "kinetic_energy": "O 64%, Sn 19%, P 17%"}, {"frequency_cm-1": 145, "symmetry": "Au (∥ b)", "relative_intensity": 0, "raman_active": false, "kinetic_energy": "Sn 62%, O 32%"}, {"frequency_cm-1": 154, "symmetry": "Bg", "relative_intensity": null, "raman_active": true, "kinetic_energy": "O 60%, Sn 35%", "motion": "turns P₂O₇ groups"}, {"frequency_cm-1": 159, "symmetry": "Ag", "relative_intensity": null, "raman_active": true, "kinetic_energy": "O 56%, Sn 37%", "motion": "turns P₂O₇ groups"}, {"frequency_cm-1": 178, "symmetry": "Au (∥ b)", "relative_intensity": 0, "raman_active": false, "kinetic_energy": "O 47%, Sn 43%"}, {"frequency_cm-1": 182, "symmetry": "Bu (⊥ b)", "relative_intensity": 25, "raman_active": false, "kinetic_energy": "O 57%, Sn 30%"}, {"frequency_cm-1": 182, "symmetry": "Bg", "relative_intensity": null, "raman_active": true, "kinetic_energy": "O 56%, Sn 33%", "motion": "turns P₂O₇ groups"}, {"frequency_cm-1": 186, "symmetry": "Ag", "relative_intensity": null, "raman_active": true, "kinetic_energy": "O 61%, Sn 30%", "motion": "turns P₂O₇ groups"}, {"frequency_cm-1": 250, "symmetry": "Au (∥ b)", "relative_intensity": 22, "raman_active": false, "kinetic_energy": "O 68%, Sn 20%", "motion": "stretches Sn–O"}, {"frequency_cm-1": 259, "symmetry": "Ag", "relative_intensity": null, "raman_active": true, "kinetic_energy": "O 78%, Sn 17%", "motion": "turns P₂O₇ groups"}, {"frequency_cm-1": 277, "symmetry": "Bg", "relative_intensity": null, "raman_active": true, "kinetic_energy": "O 90%", "motion": "bends P₂O₇ groups"}, {"frequency_cm-1": 286, "symmetry": "Bu (⊥ b)", "relative_intensity": 20, "raman_active": false, "kinetic_energy": "O 66%, Sn 22%", "motion": "stretches Sn–O"}, {"frequency_cm-1": 299, "symmetry": "Ag", "relative_intensity": null, "raman_active": true, "kinetic_energy": "O 84%, P 15%", "motion": "bends P₂O₇ groups"}, {"frequency_cm-1": 314, "symmetry": "Bg", "relative_intensity": null, "raman_active": true, "kinetic_energy": "O 85%", "motion": "bends P₂O₇ groups"}, {"frequency_cm-1": 315, "symmetry": "Ag", "relative_intensity": null, "raman_active": true, "kinetic_energy": "O 91%", "motion": "bends P₂O₇ groups"}, {"frequency_cm-1": 322, "symmetry": "Bg", "relative_intensity": null, "raman_active": true, "kinetic_energy": "O 73%, P 21%"}, {"frequency_cm-1": 354, "symmetry": "Bu (⊥ b)", "relative_intensity": 0, "raman_active": false, "kinetic_energy": "O 100%", "motion": "bends P₂O₇ groups"}, {"frequency_cm-1": 355, "symmetry": "Ag", "relative_intensity": null, "raman_active": true, "kinetic_energy": "O 84%", "motion": "bends P₂O₇ groups"}, {"frequency_cm-1": 371, "symmetry": "Au (∥ b)", "relative_intensity": 0, "raman_active": false, "kinetic_energy": "O 99%", "motion": "bends P₂O₇ groups"}, {"frequency_cm-1": 376, "symmetry": "Bg", "relative_intensity": null, "raman_active": true, "kinetic_energy": "O 86%", "motion": "bends P₂O₇ groups"}, {"frequency_cm-1": 412, "symmetry": "Bu (⊥ b)", "relative_intensity": 2, "raman_active": false, "kinetic_energy": "O 95%", "motion": "bends P₂O₇ groups"}, {"frequency_cm-1": 424, "symmetry": "Au (∥ b)", "relative_intensity": 0, "raman_active": false, "kinetic_energy": "O 91%", "motion": "bends P₂O₇ groups"}, {"frequency_cm-1": 502, "symmetry": "Ag", "relative_intensity": null, "raman_active": true, "kinetic_energy": "O 63%, P 36%", "motion": "bends P₂O₇ groups"}, {"frequency_cm-1": 506, "symmetry": "Bu (⊥ b)", "relative_intensity": 10, "raman_active": false, "kinetic_energy": "O 68%, P 31%", "motion": "bends P₂O₇ groups"}, {"frequency_cm-1": 506, "symmetry": "Bg", "relative_intensity": null, "raman_active": true, "kinetic_energy": "O 66%, P 33%", "motion": "bends P₂O₇ groups"}, {"frequency_cm-1": 507, "symmetry": "Au (∥ b)", "relative_intensity": 3, "raman_active": false, "kinetic_energy": "O 67%, P 31%", "motion": "bends P₂O₇ groups"}, {"frequency_cm-1": 517, "symmetry": "Bu (⊥ b)", "relative_intensity": 17, "raman_active": false, "kinetic_energy": "O 65%, P 34%", "motion": "bends P₂O₇ groups"}, {"frequency_cm-1": 518, "symmetry": "Au (∥ b)", "relative_intensity": 10, "raman_active": false, "kinetic_energy": "O 63%, P 37%", "motion": "bends P₂O₇ groups"}, {"frequency_cm-1": 551, "symmetry": "Ag", "relative_intensity": null, "raman_active": true, "kinetic_energy": "O 74%, P 25%", "motion": "bends P₂O₇ groups"}, {"frequency_cm-1": 554, "symmetry": "Au (∥ b)", "relative_intensity": 1, "raman_active": false, "kinetic_energy": "O 70%, P 28%", "motion": "bends P₂O₇ groups"}, {"frequency_cm-1": 555, "symmetry": "Bg", "relative_intensity": null, "raman_active": true, "kinetic_energy": "O 72%, P 26%", "motion": "bends P₂O₇ groups"}, {"frequency_cm-1": 562, "symmetry": "Bu (⊥ b)", "relative_intensity": 12, "raman_active": false, "kinetic_energy": "O 67%, P 31%", "motion": "bends P₂O₇ groups"}, {"frequency_cm-1": 694, "symmetry": "Ag", "relative_intensity": null, "raman_active": true, "kinetic_energy": "P 68%, O 31%", "motion": "stretches P–O symmetrically"}, {"frequency_cm-1": 697, "symmetry": "Bg", "relative_intensity": null, "raman_active": true, "kinetic_energy": "P 67%, O 33%", "motion": "stretches P–O symmetrically"}, {"frequency_cm-1": 948, "symmetry": "Bu (⊥ b)", "relative_intensity": 39, "raman_active": false, "kinetic_energy": "O 85%, P 15%", "motion": "stretches P–O"}, {"frequency_cm-1": 954, "symmetry": "Au (∥ b)", "relative_intensity": 11, "raman_active": false, "kinetic_energy": "O 85%", "motion": "stretches P–O"}, {"frequency_cm-1": 1040, "symmetry": "Ag", "relative_intensity": null, "raman_active": true, "kinetic_energy": "O 65%, P 35%", "motion": "stretches P–O"}, {"frequency_cm-1": 1045, "symmetry": "Au (∥ b)", "relative_intensity": 96, "raman_active": false, "kinetic_energy": "O 58%, P 42%", "motion": "stretches P–O antisymmetrically"}, {"frequency_cm-1": 1051, "symmetry": "Bg", "relative_intensity": null, "raman_active": true, "kinetic_energy": "O 80%, P 19%", "motion": "stretches P–O symmetrically"}, {"frequency_cm-1": 1066, "symmetry": "Ag", "relative_intensity": null, "raman_active": true, "kinetic_energy": "O 73%, P 27%", "motion": "stretches P–O"}, {"frequency_cm-1": 1079, "symmetry": "Bg", "relative_intensity": null, "raman_active": true, "kinetic_energy": "O 57%, P 43%", "motion": "stretches P–O antisymmetrically"}, {"frequency_cm-1": 1086, "symmetry": "Bu (⊥ b)", "relative_intensity": 100, "raman_active": false, "kinetic_energy": "O 66%, P 34%", "motion": "stretches P–O antisymmetrically"}, {"frequency_cm-1": 1094, "symmetry": "Au (∥ b)", "relative_intensity": 4, "raman_active": false, "kinetic_energy": "O 95%", "motion": "stretches P–O antisymmetrically"}, {"frequency_cm-1": 1099, "symmetry": "Bu (⊥ b)", "relative_intensity": 68, "raman_active": false, "kinetic_energy": "O 75%, P 25%", "motion": "stretches P–O antisymmetrically"}, {"frequency_cm-1": 1102, "symmetry": "Ag", "relative_intensity": null, "raman_active": true, "kinetic_energy": "O 60%, P 39%", "motion": "stretches P–O antisymmetrically"}, {"frequency_cm-1": 1112, "symmetry": "Bu (⊥ b)", "relative_intensity": 17, "raman_active": false, "kinetic_energy": "O 72%, P 28%", "motion": "stretches P–O antisymmetrically"}, {"frequency_cm-1": 1119, "symmetry": "Au (∥ b)", "relative_intensity": 14, "raman_active": false, "kinetic_energy": "O 60%, P 40%", "motion": "stretches P–O antisymmetrically"}, {"frequency_cm-1": 1163, "symmetry": "Bg", "relative_intensity": null, "raman_active": true, "kinetic_energy": "O 62%, P 38%", "motion": "stretches P–O antisymmetrically"}]}}, "structure": {"cell": {"a": 5.227, "b": 9.661, "c": 7.443, "beta": 115.21}, "sites": [["Sn", "4e", 0.3535, 0.1178, 0.6408], ["P", "4e", 0.116, 0.6079, 0.3917], ["O", "2a", 0, 0, 0], ["O", "4e", 0.0846, 0.2302, 0.171], ["O", "4e", 0.1033, 0.5367, 0.2047], ["O", "4e", 0.4147, 0.6454, 0.5359]], "relaxed_in": "r²SCAN", "starting_structure": "a calculated one from the Materials Project"}, "ground_state": {"method": "r²SCAN", "program": "dft", "energy_above_hull_meV_per_atom": 16, "magnetic_order": "none"}, "notes_on_the_results": {"notes": ["The second strongest line, at 1045 cm⁻¹, is 96% as strong as the strongest, so a small error could make them change places. No line or strength counts as a value, since the structure is unstable.", "The Born charges, as means over directions and each element's atoms, are 3.04 for Sn, 4.19 for P and −2.06 for O. A line's dipole needn't follow from the mean Born charges, since their principal values run from −4.12 to −0.86 for O.", "An imaginary frequency means that in r²SCAN the crystal would distort along that vibration. Moving the atoms along the vibration at 88i cm⁻¹ would lower the space group to Pc.", "The remaining notes are on the crystal's structure and ground state.", "The crystal lies 16 meV per atom above another structure of this formula, a measured one (COD 4000542) in space group P-1."]}, "run_times": {"this_property": ["r²SCAN DFPT Γ-point phonons, permittivity and Born charges with their ground state (22 atoms, 36 k-points, further k-points of its own for the field's response): 56 s on 16 vCPUs (AMD EPYC)."]}}